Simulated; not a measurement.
{"formula": "BaMo3Se3", "space_group": "P6_3/m", "property": "vacancy", "of": {"defect": "Se vacancy", "charge": 0}, "method": {"name": "r²SCAN supercell, relaxed in a fixed cell", "program": "dft", "known_error": "In 25 pure metals the vacancy's energy was 0.3 eV from the measured one on average and up to 1.1 eV off; no alloy or metallic compound was checked, and of magnetic compounds only two oxides, whose O vacancies were 0.3 and 0.9 eV too high."}, "notes": ["It is in a supercell of 56 atoms that repeats every 10.1 Å.", "In the compound the chemical potential of Se is at most its element's, and wherever it is lower, the vacancy costs less by as much."], "values": {"formation_energy_with_its_atom_put_in_its_element_eV": 3.55, "the_same_with_no_atom_moved_eV": 3.68, "element_as": "trigonal Se (space group P3_121)", "change_of_net_moment_muB": 0.0}, "structure": {"cell": {"a": 9.037, "c": 4.498}, "sites": [["Ba", "2c", "1/3", "2/3", 0.25], ["Mo", "6h", 0.0351, 0.183, 0.25], ["Se", "6h", 0.3724, 0.3009, 0.25]], "relaxed_in": "r²SCAN", "starting_structure": "a calculated one from the Materials Project"}, "ground_state": {"method": "r²SCAN", "program": "dft", "energy_above_hull_meV_per_atom": 61, "magnetic_order": "none"}, "notes_on_the_results": {"notes": ["Relaxing moves the nearest atoms: 4 Mo by 0.02 Å inwards.", "A learned potential (PET-OMat) gave DFT its first guess, and found no other low minimum by pushing the atoms around this vacancy."]}, "run_times": {"this_property": ["The learned potential PET-OMat, relaxations of a supercell with a vacancy (55 atoms, 1 defect position): 38 s on 16 vCPUs (AMD EPYC).", "r²SCAN relaxation in a fixed cell (55 atoms, 18 k-points, 6 steps): 6 s on one H100 GPU.", "r²SCAN relaxation in a fixed cell (56 atoms, 18 k-points, 4 steps): 64 s on 16 vCPUs (Intel Xeon).", "r²SCAN single point, 3 runs: from 17 s (14 atoms, 72 k-points) to 12 min (55 atoms, 18 k-points, spin-polarised) on 4 vCPUs, summing to 14 min.", "r²SCAN single point, 3 runs (55 atoms): from 70 s (18 k-points) to 3.8 min (18 k-points, spin-polarised) on 16 vCPUs, summing to 7.4 min.", "Together these used 3.4 vCPU-hours and 6 s of an H100.", "Its runs, timed or not, include those on the perfect crystal, but not any shared ones behind its element's energy."]}}